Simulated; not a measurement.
{"formula": "EuPd3Al2", "space_group": "P6/mmm", "property": "Bader charges", "method": {"name": "r²SCAN, with Bader's analysis of the density", "program": "our DFT code", "known_error": "In our tests on over 100 crystals, our DFT code's and VASP's mean charges of an element differed by 0.01 e in the median, and by about 0.3 e at most, in perchlorates, where our DFT code's match a calculation with all the electrons."}, "notes": ["A Bader charge is not an oxidation state: in a salt it's usually smaller, and in an alloy it also counts how the atoms share the space.", "Our own script averages the atoms' charges, and gives any maximum of the density on a bond between two like atoms of a non-metal or metalloid to those atoms.", "Electrons between the atoms, as in an electride, count as an atom's unless the density has a maximum there.", "The remaining notes are on the crystal's structure and ground state.", "r²SCAN puts Eu's filled 4f levels too high, which narrows the gap of a compound of divalent Eu or closes it, and its volume can be 5% too small.", "r²SCAN can choose the wrong magnetic order in a metal."], "values": {"mean_charges_e": {"Eu": 1.36, "Pd": -1.5, "Al": 1.57}, "mean_basin_volumes_Å3": {"Eu": 20.0, "Pd": 23.9, "Al": 8.4}}, "structure": {"cell": {"a": 5.642, "c": 3.935}, "sites": [["Eu", "1a", 0, 0, 0], ["Pd", "3g", 0.5, 0, 0.5], ["Al", "2c", "1/3", "2/3", 0]], "relaxed_in": "r²SCAN", "starting_structure": "a calculated one from the Open Quantum Materials Database"}, "ground_state": {"method": "r²SCAN", "program": "our DFT code", "energy_above_hull_meV_per_atom": 0, "magnetic_order": "ferromagnetic"}, "run_times": {"this_property": ["Our DFT code, r²SCAN single point with Bader charges (6 atoms, 1,400 k-points, spin-polarised): 30 s on 4 vCPUs (AMD EPYC)."]}}